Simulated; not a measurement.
{"property": "formation energy and charge levels of a defect in a 2D semiconductor or insulator", "host": "monolayer WS₂ (2H) under 2% biaxial compression", "formula": "WS2", "defect": "the atoms of CH on a site of S", "symbol": "CH_S", "series": ["Groups on a site of S, in monolayer WS₂ under 2% biaxial compression, with what is put in changing", "CH_S in monolayer WS₂, with the biaxial strain changing"], "method": "Plane-wave PAW DFT in our DFT code, on a free-standing monolayer that repeats only in its plane, with no symmetry and no vibrations. r²SCAN+rVV10 made 62 rough relaxations in a cell of 48 sites at one k-point, from different sites, remade bonds, random moves and net spins, and from the lowest neutral shapes among 120 relaxations in a learned potential. The search had no starts from the learned potential PET-MAD. In 3,051 other cases its starts gave a neutral form over 0.1 eV (4% of a typical gap) below the other first starts' in 1.0%, and such a form of another defect in 2.4%. That test covered only neutral states. r²SCAN+rVV10 relaxed the lowest few at each charge in the main cell of 108 sites at Γ, and HSE06, which has no dispersion here, relaxed the lowest few of those, and each charge's shape at the next. r²SCAN+rVV10 also tried HSE06's lowest. rev-vdW-DF2 relaxed only r²SCAN+rVV10's lowest, or failing that HSE06's. Each of these three functionals has its own lattice, which is strained and held. Forces were brought under 0.025 eV/Å. The charges from −2 to +2 were tried. The screened hybrid is a single point on HSE06's structure. It is r²SCAN with a share of exact exchange that follows the sheet's calculated screening, from 7% at short range to 100% at long range. Spin–orbit coupling is only in the values that name it, which are single points with any moment along the normal. Each listed charge's lowest state in the main cell was tested by our DFT code's search for lower electronic states. A charged cell is corrected to a lone defect by our own form of the dielectric-slab correction (after Komsa and others, Phys. Rev. X 4, 031044), with r²SCAN+rVV10's static polarisabilities and the far atoms' potentials.", "lab_check_and_known_error": "This kind missed its lab check for levels, sites and ionisation energies, and passed it for the type of doping. The levels were measured by tunnelling in Mo and W dichalcogenides on substrates, while these sheets are free, and are themselves uncertain by 0.1 to 0.35 eV. With spin–orbit shifts added, HSE06's one-electron levels missed 21 measured depths by 0.30 eV on average (14% of the gap, against a mark of 10%), mostly by being shallower, and ordered 87% of clearly different pairs rightly. Its charge transition levels missed 12 by 0.29 eV (15%), the screened hybrid's by 0.27 (14%), and both ordered only 55% rightly. HSE06 had the measured type of doping in 24 of 26 cases, and the site, shape or spin in 10 of 14, some of them measured on thicker crystals, and two hosts' ionisation energies missed by 3% on average. Before doubtful measurements were set aside those were 25 of 29, 10 of 15 and, for three hosts, 6%. No formation energy was checked against a measurement. In r²SCAN+rVV10, and mostly in Mo and W dichalcogenides, a cell about twice as large moved formation energies and levels by 0.02 eV on average (under 1% of the mean energy or gap), though a shallow carrier's can move by 0.2. In that functional VASP repeated 49 formation energies to 0.02 eV on average (0.7% of their mean size), and 99 levels to under 0.01 eV (0.3% of the gap). In 59 cases from across this kind, a search with three times the starts found an HSE06 state that was over 0.1 eV lower (4% of a typical gap) at 10 of 195 charges, by up to 0.85 eV, though at none in a Mo or W dichalcogenide.", "definitions": "A defect counts as named while its guests stay near their sites and no other atom leaves its own by most of a bond. Other defects of the same atoms, such as swaps, weren't searched in full. Charge transition levels are thermodynamic, between the lowest shapes and spins found at each charge, and include the weakly screened energy of charging a sheet in vacuum. Of the band gaps, only the screened hybrid's and G₀W₀'s have that energy too, so a level just beyond another method's edge (a negative depth) can be inside a free sheet's gap. The screened hybrid's depths can be a few tenths of an eV too large, as its gap is mostly wider than G₀W₀'s and lacks spin–orbit coupling. A substrate or a dielectric would narrow the gap, and make donors and acceptors shallower. A carrier spreads over the cell if its mean weight on the outer half of the atoms is over 60% of that on all. A charge that is only such a carrier isn't counted, and a method that doesn't hold a charge has no value for its levels. A defect that is positive at mid-gap acts as a donor, and one that is negative as an acceptor, while a neutral one may still be a deep trap. There two charges are given where a level lies within 0.1 eV, and a neutral defect's spread carrier counts as given up. The screening length is 2π times the in-plane polarisability. One-electron levels are Kohn–Sham eigenvalues above that method's valence band, aligned by the far atoms with no charge correction. They're among the ten bands on either side of the last filled one, less those that spread over the cell. Without spin or spin–orbit coupling each holds two electrons. HSE06's solid reservoirs have r²SCAN+rVV10's cells, which are scaled to its own minimum unless they hold layers, chains or molecules. In a limit that is rich in one of the host's elements, the monolayer sets the other's, and no further compound is considered. A method in which the monolayer is unstable against its elements has no such limits. Heights count from the bent sheet, and nearest atoms are in Å from the defect's middle, with z along the normal. Moments are Hirshfeld's. A small v is a vacancy.", "notes": ["At the charge +2, r²SCAN+rVV10 didn't hold a further hole at the defect.", "At the charge +1, HSE06 didn't hold a further hole at the defect.", "At the charge -2, r²SCAN+rVV10 didn't hold a further electron at the defect."], "host_values": {"lattice_constants_Å": {"HSE06": [3.096], "r²SCAN+rVV10": [3.107], "rev-vdW-DF2": [3.11]}, "bonds_in_HSE06_Å": {"W–S": [2.39]}, "band_gap_eV": {"HSE06": 2.55, "screened hybrid": 3.12, "r²SCAN+rVV10": 2.11, "rev-vdW-DF2": 1.87, "r²SCAN+rVV10 with spin–orbit coupling": 1.76}, "valence_band_from_the_vacuum_eV": {"HSE06": -6.03, "screened hybrid": -6.36, "r²SCAN+rVV10": -5.87, "rev-vdW-DF2": -5.84, "r²SCAN+rVV10 with spin–orbit coupling": -5.65}, "static_screening_length_in_r²SCAN+rVV10_Å": 36.9, "formation_energy_eV_per_formula_unit": {"HSE06": -2.7, "r²SCAN+rVV10": -2.5, "rev-vdW-DF2": -2.45}}, "formation_energy_when_neutral_eV": {"caution": "Some of these results are doubtful; see the notes after them.", "from graphite, H₂ gas and α-S": {"HSE06": 2.57, "r²SCAN+rVV10": 2.4, "rev-vdW-DF2": 2.33}, "on the two limits": "They are lower bounds, since a guest's own compounds with the host's elements may form first, which can raise them by several eV.", "W-rich, with C from graphite and H from H₂ gas": {"HSE06": 1.22, "r²SCAN+rVV10": 1.15, "rev-vdW-DF2": 1.1}, "S-rich, with C from graphite and H from H₂ gas": {"HSE06": 2.57, "r²SCAN+rVV10": 2.4, "rev-vdW-DF2": 2.33}, "notes_on_the_results": {"caution": ["The defect overlaps its images, so this value depends on the cell's size. In r²SCAN+rVV10 it moves by +0.15 eV from Γ to the zone's boundary. In r²SCAN+rVV10 and rev-vdW-DF2 a carrier spreads over the cell, unlike in HSE06."]}}, "charge_with_the_Fermi_level_at_mid_gap": {"HSE06": "-1", "screened hybrid": "-1", "r²SCAN+rVV10": "-1", "rev-vdW-DF2": "-1"}, "charges_stable_within_the_gap": {"HSE06": [0, -1], "screened hybrid": [0, -1]}, "charge_transition_levels": [{"transition": "(0/-1)", "caution": "Some of these results are doubtful; see the notes after them.", "from_the_vacuum_eV": {"HSE06": -5.45, "screened hybrid": -5.44, "r²SCAN+rVV10": -5.35, "rev-vdW-DF2": -5.35, "r²SCAN+rVV10 with spin–orbit coupling": -5.19}, "above_the_valence_band_eV": {"HSE06": 0.58, "screened hybrid": 0.91, "r²SCAN+rVV10": 0.51, "rev-vdW-DF2": 0.49, "r²SCAN+rVV10 with spin–orbit coupling": 0.47}, "below_the_conduction_band_eV": {"HSE06": 1.97, "screened hybrid": 2.21, "r²SCAN+rVV10": 1.59, "rev-vdW-DF2": 1.38, "r²SCAN+rVV10 with spin–orbit coupling": 1.29}, "notes_on_the_results": {"caution": ["The defect overlaps its images, so this value depends on the cell's size. In r²SCAN+rVV10 it moves by -0.15 eV from Γ to the zone's boundary. In r²SCAN+rVV10, rev-vdW-DF2 and r²SCAN+rVV10 with spin–orbit coupling a carrier spreads over the cell, unlike in HSE06."]}}], "agreement_of_the_methods": "HSE06, r²SCAN+rVV10 and rev-vdW-DF2 agree on the sign of the formation energy from the elements, and span 0.24 eV, or 9% of the largest. HSE06, screened hybrid, r²SCAN+rVV10 and rev-vdW-DF2 agree on its charge at mid-gap. From the vacuum, the 4 functionals' (0/-1) levels span 0.10 eV, or 4% of HSE06's gap.", "states": [{"charge": 0, "method": "HSE06", "net_spin_μB": 1, "structure": "One C lies 0.46 Å inwards from a site of S, with 1 H at 1.09 Å and 3 W at 2.08 and 2.12 (×2) Å. One H lies 0.63 Å outwards from a site of S, with 1 C at 1.09 Å.", "largest_moments_μB": ["W 0.10", "W 0.09", "W 0.07"], "Bader_charges_e": ["C -0.98", "H +0.05"], "one_electron_levels_in_the_gap_eV": {"HSE06": ["0.33: down, empty, 66% on W, 29% on S"], "r²SCAN+rVV10 with spin–orbit coupling": []}, "nearest_atoms": ["C 0.00 -0.01 1.06", "H 0.00 0.01 2.15", "W 0.01 -1.74 -0.09", "W -1.50 0.91 -0.10", "W 1.51 0.90 -0.11", "S 0.01 0.01 -1.73", "S 3.03 0.02 1.51", "S -3.02 0.02 1.51", "S 1.52 2.64 1.52", "S -1.51 -2.62 1.52", "S -1.51 2.65 1.52", "S 1.52 -2.62 1.53"]}, {"charge": -1, "method": "HSE06", "net_spin_μB": 0, "structure": "One C lies 0.46 Å inwards from a site of S, with 1 H at 1.09 Å and 3 W at 2.10 Å. One H lies 0.63 Å outwards from a site of S, with 1 C at 1.09 Å.", "Bader_charges_e": ["C -0.98", "H +0.04"], "one_electron_levels_in_the_gap_eV": {"HSE06": [], "r²SCAN+rVV10 with spin–orbit coupling": []}, "charge_correction_eV": 0.81, "nearest_atoms": ["C 0.00 0.00 1.06", "H 0.00 0.00 2.14", "W 1.51 0.87 -0.10", "W 0.00 -1.75 -0.10", "W -1.51 0.87 -0.10", "S 0.00 0.00 -1.74", "S -1.52 2.62 1.52", "S 1.51 -2.63 1.52", "S 1.52 2.62 1.52", "S -3.03 0.00 1.52", "S -1.51 -2.62 1.52", "S 3.03 0.00 1.52"]}], "lowest_neutral_shapes_of_the_search": [{"method": "r²SCAN+rVV10, roughly, in the small cell", "above_the_lowest_eV": 0.0, "net_spin_μB": 1, "structure": "One C lies 0.45 Å inwards from a site of S, with 1 H at 1.09 Å and 3 W at 2.09 (×2) and 2.14 Å. One H lies 0.63 Å outwards from a site of S, with 1 C at 1.09 Å."}, {"method": "r²SCAN+rVV10, roughly, in the small cell", "above_the_lowest_eV": 2.15, "net_spin_μB": 1, "structure": "One C lies 0.54 Å inwards from a site of S, with 3 W at 2.04 and 2.07 (×2) Å. One H lies 0.09 Å from the sheet's middle plane, in a hollow, with 3 W at 1.81 Å."}, {"method": "r²SCAN+rVV10, roughly, in the small cell", "above_the_lowest_eV": 2.4, "net_spin_μB": 1, "structure": "One C lies 0.54 Å inwards from a site of S, with 3 W at 2.04 Å. One H lies 1.26 Å beyond the sheet's outer plane of atoms, in line with a site of S along the normal, with 1 S at 1.36 Å."}], "run_times": ["r²SCAN+rVV10 single point in our DFT code (48 atoms): 15 s on 4 vCPUs (AMD EPYC).", "r²SCAN+rVV10 rough relaxations of the search, up to eight in turn, in our DFT code, 14 runs (49 atoms): 32 to 1,589 s each on 4 vCPUs (AMD EPYC 9755).", "relaxations with a learned potential, and not DFT (49 atoms): 6 s on one shared H100.", "r²SCAN+rVV10 single point in our DFT code, 4 runs (108 to 109 atoms): 55 to 145 s each on 16 vCPUs (AMD EPYC 9755, Intel Xeon, Intel Xeon 6975P-C).", "r²SCAN+rVV10 relaxation in our DFT code, 7 runs (109 atoms): 72 to 239 s each on 16 vCPUs (AMD EPYC 9755, Intel Xeon 6975P-C).", "HSE06 single point in our DFT code (108 atoms): 150 s on 16 vCPUs (AMD EPYC).", "HSE06 relaxation in our DFT code, 3 runs (109 atoms): 14 to 20 s each on one H100.", "HSE06 search for a lower electronic state in our DFT code, 2 runs (109 atoms): 43 to 54 s each on one H100.", "r²SCAN+rVV10 search for a lower electronic state in our DFT code, 2 runs (109 atoms): 299 to 404 s each on 16 vCPUs (AMD EPYC 9755).", "screened hybrid single point in our DFT code (108 atoms): 30 s on one H100.", "screened hybrid single point with a search for a lower electronic state in our DFT code, 2 runs (109 atoms): 43 to 109 s each on one H100.", "rev-vdW-DF2 single point in our DFT code (108 atoms): 76 s on 16 vCPUs (Intel Xeon).", "rev-vdW-DF2 relaxation with a search for a lower electronic state in our DFT code, 2 runs (109 atoms): 89 to 351 s each on 16 vCPUs (AMD EPYC 9755, Intel Xeon 6975P-C).", "r²SCAN+rVV10 spin–orbit single point in our DFT code (108 atoms): 12 s on one H100.", "r²SCAN+rVV10 spin–orbit single point with a search for a lower electronic state in our DFT code, 2 runs (109 atoms): 19 to 38 s each on one H100."]}